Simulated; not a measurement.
{"formula": "Y11Sn10", "space_group": "I4/mmm", "property": "surface energy and work function", "of": {"face": "(0 0 1)", "terminations": ["half a plane of Y, with Sn at 0.23 Å beneath it as cut", "half a plane of Y, with Y4Sn8 at 1.74 Å beneath it as cut"]}, "method": {"name": "r²SCAN on a slab", "program": "dft", "known_error": "In our r²SCAN tests, work functions were 0.2 eV too low on average and up to 0.7 (37 faces of 16 crystals), and five elements' mean surface energies within 21% of measurement; compounds' are untested."}, "notes": ["The surface stress is rough: in our test on one face of a metal, it went from 0.8 to 1.9 N/m with the mesh and the thickness.", "The cut leaves half of one plane on each side, and a face that ends in a whole plane can have very different values.", "The cut breaks 22.2 Y–Sn (3.08 to 3.61 Å), 5.9 Y–Y (3.48 to 3.81 Å) and 3.0 Sn–Sn (3.29 Å) bonds per nm², for the two new faces together.", "The slab's two sides differ, so its energy and stress are their means, and any pair of numbers is in the order of the terminations.", "The slab is bare and stoichiometric. A learned potential (PET-OMat) chose its cut and starting positions, from which r²SCAN relaxed it, with its middle held. A reconstruction may have been missed, and no other thickness was tried.", "The values leave out spin–orbit coupling."], "values": {"mean_surface_energy_J_per_m2": 1.05, "work_function_eV": [3.44, 2.98], "mean_tensile_surface_stress_averaged_over_directions_N_per_m": 0.8, "outer_atoms_move_out_from_slab_middle_A": [{"Y": -0.11}, {"Y": -0.12}]}, "structure": {"cell": {"a": 11.625, "c": 17.149}, "sites": [["Y", "4e", 0, 0, 0.3366], ["Y", "8h", 0.175, 0.175, 0], ["Y", "16n", 0, 0.2517, 0.1891], ["Y", "16n", 0, 0.3296, 0.3986], ["Sn", "4d", 0, 0.5, 0.25], ["Sn", "4e", 0, 0, 0.1148], ["Sn", "8h", 0.3721, 0.3721, 0], ["Sn", "8i", 0.3554, 0, 0], ["Sn", "16m", 0.2062, 0.2062, 0.3231]], "relaxed_in": "r²SCAN", "starting_structure": "a calculated one from the Materials Project", "slab": {"atoms": 84, "thickness_A": 17.1, "surface_cell": {"a": 11.62, "b": 11.62, "gamma": 90.0}}}, "ground_state": {"method": "r²SCAN", "program": "dft", "energy_above_hull_meV_per_atom": 5, "magnetic_order": "none"}, "notes_on_the_results": {"notes": ["Another cut of this face gives 0.97 J/m², as the mean of its two sides.", "Another cut of this face gives 1.06 J/m²."]}, "run_times": {"this_property": ["The learned potential PET-OMat, first guess at the structure, which DFT may not use (42 atoms): 8 s on 4 vCPUs (AMD EPYC).", "The learned potential PET-OMat, screening and relaxations of candidate slabs, 4 runs: from 46 s (at most 112 atoms, 1 face) to 4.7 min (at most 160 atoms, 6 faces) on 16 vCPUs, summing to 9.6 min.", "r²SCAN relaxation in a fixed cell, 6 runs (84 atoms, 16 k-points, cell with vacuum): from 2.1 min (6 steps) to 4.5 min (9 steps) on 16 vCPUs (AMD EPYC), summing to 21 min.", "r²SCAN single point, 9 runs: from 96 s to 3.6 min (both of those: 84 atoms, 25 k-points, cell with vacuum) on 16 vCPUs, summing to 22 min.", "Together these used 14 vCPU-hours.", "These runs were for 6 cuts of its faces together."]}}